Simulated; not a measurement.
{"formula": "Fe2AlB2", "space_group": "Cmmm", "property": "a calculation that gave no result", "of": {"calculation": "a search for hops in a learned potential", "settings": {"ion": "B", "by": "vacancy"}}, "method": {"name": "a search for hops in a learned potential, for the crystal as relaxed in r²SCAN", "program": "UPET 0.3.1, and the DFT code"}, "notes": ["The remaining notes are on the crystal's structure and ground state.", "r²SCAN puts the magnetic metals Cr, Fe and Co too low in energy beside many of their compounds, so one that has been made can seem unstable, most of all where that element is among its competing phases.", "r²SCAN can give a metal moments that are too large, or that the real one lacks, and can choose the wrong order."], "caution": "The crystal's structure or ground state is in some doubt; see the notes after the results.", "structure": {"cell": {"a": 2.89, "b": 10.939, "c": 2.864}, "sites": [["Fe", "4i", 0, 0.1472, 0], ["Al", "2c", 0.5, 0, 0.5], ["B", "4j", 0, 0.2943, 0.5]], "relaxed_in": "r²SCAN", "starting_structure": "a measured one from the Crystallography Open Database"}, "ground_state": {"method": "r²SCAN", "program": "dft", "energy_above_hull_meV_per_atom": 5, "magnetic_order": "ferromagnetic"}, "notes_on_the_results": {"notes": ["No barrier is given for B by vacancies in all three directions, since the search in the learned potential failed to reach the saddle of a hop that may decide the barrier. So DFT had no sound path to calculate. The search ran in the learned potential PET-OMat, in a supercell of 60 atoms that repeats every 8.7 Å, with the crystal's lattice held. The vacancy and its saddles were then relaxed again in a cell of 240 atoms (14.0 Å), whose energies are given. Energies are counted from the vacancy's lowest form. The lowest hops are one of 1.74 Å in the ab plane, with its saddle at 0.35 eV; one of 2.86 Å along c, at 1.22 eV; one of 3.35 Å, at 3.00 eV; one of 5.33 Å in the bc plane, at 3.05 eV; one of 4.50 Å along b, at 3.13 eV. Of 8 candidate hops, 7 were followed to a saddle, and 1 of those proved to be several hops in a row. As the potential relaxes them, without DFT, the hops that it followed to a saddle cross the crystal in all three directions at 3.05 eV, which is at best an upper limit. That figure doesn't count as a value. Halfway along, and roughly relaxed by the potential in the smaller cell, one hop whose saddle wasn't reached lies at 2.46 eV. The search broke down there, so that is no result. Its band had its highest image at 31.79 eV when given up, which is no result either. Every barrier, place, length and energy here, but the perfect crystal's, comes from structures that the learned potential relaxed and DFT didn't. Fixed settings of the search for hops, unless a run says otherwise: BFGS relaxes the defect's forms to 0.015 eV/Å or for 150 steps, whichever comes first. A band starts with 5 to 9 images between its ends, and has springs of 1 eV/Å² and the improved tangent. FIRE moves it to 0.3 eV/Å or for 25 steps, and then, with its top image climbing and looser limits for the others, to 0.04 eV/Å or for 80 steps. A band that passes a resting place is split there. A top image that hasn't settled is then moved on its own, by BFGS. A hop is given up if its ends relax to other places, if over 0.12 eV/Å is left on its top image, or if an atom jumps over 2.2 Å between images. In a larger cell BFGS relaxes each form and saddle to 0.01 eV/Å or for 110 steps, with a saddle kept from moving along its band. Any band still running 120 minutes into the search is stopped, and so is any relaxation at 180 minutes. In the supercell the potential has 0.39 eV for the saddle that limits its own easiest path, and on the same structures, with no atom moved, a second potential, MACE-MPA-0, has 0.45 eV.", "The remaining notes are on the crystal's structure and ground state.", "The crystal lies 5 meV per atom above another structure of this formula, one from our own calculations in space group Pbam."]}, "run_times": {"this_calculation": ["The learned potential PET-OMat, relaxations and nudged elastic bands for a vacancy's hops (59 atoms, at least 7 paths, minima and saddles relaxed again with 239 atoms): 32 min on 16 vCPUs (AMD EPYC)."]}}